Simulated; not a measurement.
{"series": "Ions by the loss of Cl from MCl2(Me-amd), in the gas", "what_changes": "the central atom, M", "about": "These values are gathered from the members' own records, and the series may have further members that aren't given here. A pair of members is compared in the methods that have both. The methods disagree on it if two put it in opposite orders, each by more than any stated margin, and it's otherwise too close to tell if one is within that margin. Signs are counted likewise. A percentage is null where the mean size is within the margin. Agreement between methods doesn't show that they're right.", "quantities": [{"quantity": "the threshold at 0 K of dissociative attachment, with the electron on what is lost, in eV", "methods_and_checks": ["A threshold is the least energy that an electron has to bring for the parts at rest, with no barrier or resonance calculated, and a negative one means that the step gives out energy. Single points in PySCF, in a triple-zeta basis with diffuse functions (quadruple zeta for CCSD(T)), on ωB97X-D3(BJ) structures, with a shared spin–orbit shift and, unless the value is vertical, zero-point energy. A member may never have been made. Each ion has the lowest form that any start reached. Other isomers weren't searched for, and may lie lower. Thresholds of attachment aren't checked against measurements."], "members": [{"member": "e⁻ + BCl2(Me-amd) → BCl(Me-amd) + Cl⁻", "ωB97M-V": 0.91, "PBE0-D3(BJ)": 0.87, "r²SCAN-D4": 0.78, "B2GP-PLYP-D3(BJ)": 0.91, "CCSD(T)": 0.93}, {"member": "e⁻ + AlCl2(Me-amd) → AlCl(Me-amd) + Cl⁻", "ωB97M-V": 1.88, "PBE0-D3(BJ)": 1.7, "r²SCAN-D4": 1.68, "B2GP-PLYP-D3(BJ)": 1.81, "CCSD(T)": 1.83}, {"member": "e⁻ + GaCl2(Me-amd) → GaCl(Me-amd) + Cl⁻", "ωB97M-V": 0.94, "PBE0-D3(BJ)": 0.94, "r²SCAN-D4": 0.87, "B2GP-PLYP-D3(BJ)": 1.01}, {"member": "e⁻ + InCl2(Me-amd) → InCl(Me-amd) + Cl⁻", "ωB97M-V": 0.49, "PBE0-D3(BJ)": 0.47, "r²SCAN-D4": 0.4, "B2GP-PLYP-D3(BJ)": 0.51}], "agreement": {"margin": 0.05, "all methods": {"on_each_member's_sign": {"agree": 4, "disagree": 0}, "on_each_pair's_order": {"agree": 5, "disagree": 0, "too_close_to_tell": 1}}, "PBE0-D3(BJ) against ωB97M-V": {"on_each_member's_sign": {"agree": 4, "disagree": 0}, "on_each_pair's_order": {"agree": 5, "disagree": 0, "too_close_to_tell": 1}, "mean_difference": -0.06, "mean_absolute_difference_as_percent_of_the_mean_size": 5.7, "mean_absolute_difference_in_changes_between_members_as_percent_of_their_mean_size": 13.3}, "r²SCAN-D4 against ωB97M-V": {"on_each_member's_sign": {"agree": 4, "disagree": 0}, "on_each_pair's_order": {"agree": 5, "disagree": 0, "too_close_to_tell": 1}, "mean_difference": -0.122, "mean_absolute_difference_as_percent_of_the_mean_size": 11.6, "mean_absolute_difference_in_changes_between_members_as_percent_of_their_mean_size": 10.2}, "B2GP-PLYP-D3(BJ) against ωB97M-V": {"on_each_member's_sign": {"agree": 4, "disagree": 0}, "on_each_pair's_order": {"agree": 5, "disagree": 0, "too_close_to_tell": 1}, "mean_difference": 0.005, "mean_absolute_difference_as_percent_of_the_mean_size": 3.8, "mean_absolute_difference_in_changes_between_members_as_percent_of_their_mean_size": 10.5}, "CCSD(T) against ωB97M-V": {"on_each_member's_sign": {"agree": 2, "disagree": 0}, "on_each_pair's_order": {"agree": 1, "disagree": 0}, "mean_difference": -0.015, "mean_absolute_difference_as_percent_of_the_mean_size": 2.5, "mean_absolute_difference_in_changes_between_members_as_percent_of_their_mean_size": 7.2}}}, {"quantity": "the threshold at 0 K of dissociative ionisation, in eV", "methods_and_checks": ["A threshold is the least energy that an electron has to bring for the parts at rest, with no barrier or resonance calculated, and a negative one means that the step gives out energy. Single points in PySCF, in a triple-zeta basis with diffuse functions (quadruple zeta for CCSD(T)), on ωB97X-D3(BJ) structures, with a shared spin–orbit shift and, unless the value is vertical, zero-point energy. A member may never have been made. Each ion has the lowest form that any start reached. Other isomers weren't searched for, and may lie lower. The check that follows covers only the members that are marked as within it. On 16 measured thresholds of dissociative ionisation (of halomethanes, three hydrides and three carbonyls), ωB97M-V is off by a mean of 0.25 eV (2.1%), which passes the limit of 3% that was set beforehand, as do its trends."], "members": [{"member": "e⁻ + BCl2(Me-amd) → BCl(Me-amd)⁺ + Cl + 2 e⁻", "ωB97M-V": 9.84, "PBE0-D3(BJ)": 9.87, "r²SCAN-D4": 9.89, "B2GP-PLYP-D3(BJ)": 9.8, "CCSD(T)": 9.91}, {"member": "e⁻ + AlCl2(Me-amd) → AlCl(Me-amd)⁺ + Cl + 2 e⁻", "ωB97M-V": 10.85, "PBE0-D3(BJ)": 10.84, "r²SCAN-D4": 10.91, "B2GP-PLYP-D3(BJ)": 10.81, "CCSD(T)": 10.9}, {"member": "e⁻ + GaCl2(Me-amd) → GaCl(Me-amd)⁺ + Cl + 2 e⁻", "ωB97M-V": 10.54, "PBE0-D3(BJ)": 10.51, "r²SCAN-D4": 10.6, "B2GP-PLYP-D3(BJ)": 10.51}, {"member": "e⁻ + InCl2(Me-amd) → InCl(Me-amd)⁺ + Cl + 2 e⁻", "ωB97M-V": 10.44, "PBE0-D3(BJ)": 10.36, "r²SCAN-D4": 10.46, "B2GP-PLYP-D3(BJ)": 10.37}], "agreement": {"margin": 0.05, "all methods": {"on_each_member's_sign": {"agree": 4, "disagree": 0}, "on_each_pair's_order": {"agree": 6, "disagree": 0}}, "PBE0-D3(BJ) against ωB97M-V": {"on_each_member's_sign": {"agree": 4, "disagree": 0}, "on_each_pair's_order": {"agree": 6, "disagree": 0}, "mean_difference": -0.0225, "mean_absolute_difference_as_percent_of_the_mean_size": 0.4, "mean_absolute_difference_in_changes_between_members_as_percent_of_their_mean_size": 11.2}, "r²SCAN-D4 against ωB97M-V": {"on_each_member's_sign": {"agree": 4, "disagree": 0}, "on_each_pair's_order": {"agree": 6, "disagree": 0}, "mean_difference": 0.0475, "mean_absolute_difference_as_percent_of_the_mean_size": 0.5, "mean_absolute_difference_in_changes_between_members_as_percent_of_their_mean_size": 4.2}, "B2GP-PLYP-D3(BJ) against ωB97M-V": {"on_each_member's_sign": {"agree": 4, "disagree": 0}, "on_each_pair's_order": {"agree": 6, "disagree": 0}, "mean_difference": -0.045, "mean_absolute_difference_as_percent_of_the_mean_size": 0.4, "mean_absolute_difference_in_changes_between_members_as_percent_of_their_mean_size": 3.8}, "CCSD(T) against ωB97M-V": {"on_each_member's_sign": {"agree": 2, "disagree": 0}, "on_each_pair's_order": {"agree": 1, "disagree": 0}, "mean_difference": 0.06, "mean_absolute_difference_as_percent_of_the_mean_size": 0.6, "mean_absolute_difference_in_changes_between_members_as_percent_of_their_mean_size": 2.0}}}, {"quantity": "the threshold at 0 K of dissociative attachment, with the electron on what remains, in eV", "methods_and_checks": ["A threshold is the least energy that an electron has to bring for the parts at rest, with no barrier or resonance calculated, and a negative one means that the step gives out energy. Single points in PySCF, in a triple-zeta basis with diffuse functions (quadruple zeta for CCSD(T)), on ωB97X-D3(BJ) structures, with a shared spin–orbit shift and, unless the value is vertical, zero-point energy. A member may never have been made. Each ion has the lowest form that any start reached. Other isomers weren't searched for, and may lie lower. Thresholds of attachment aren't checked against measurements."], "members": [{"member": "e⁻ + BCl2(Me-amd) → BCl(Me-amd)⁻ + Cl", "ωB97M-V": 3.99, "PBE0-D3(BJ)": 4.05, "r²SCAN-D4": 3.98, "B2GP-PLYP-D3(BJ)": 3.95, "CCSD(T)": 3.87}, {"member": "e⁻ + AlCl2(Me-amd) → AlCl(Me-amd)⁻ + Cl", "ωB97M-V": 4.43, "PBE0-D3(BJ)": 4.47, "r²SCAN-D4": 4.57, "B2GP-PLYP-D3(BJ)": 4.53, "CCSD(T)": 4.44}, {"member": "e⁻ + GaCl2(Me-amd) → GaCl(Me-amd)⁻ + Cl", "ωB97M-V": 2.62, "PBE0-D3(BJ)": 2.75, "r²SCAN-D4": 2.73, "B2GP-PLYP-D3(BJ)": 2.76}, {"member": "e⁻ + InCl2(Me-amd) → InCl(Me-amd)⁻ + Cl", "ωB97M-V": 1.83, "PBE0-D3(BJ)": 1.87, "r²SCAN-D4": 1.83, "B2GP-PLYP-D3(BJ)": 1.77}], "agreement": {"margin": 0.05, "all methods": {"on_each_member's_sign": {"agree": 4, "disagree": 0}, "on_each_pair's_order": {"agree": 6, "disagree": 0}}, "PBE0-D3(BJ) against ωB97M-V": {"on_each_member's_sign": {"agree": 4, "disagree": 0}, "on_each_pair's_order": {"agree": 6, "disagree": 0}, "mean_difference": 0.0675, "mean_absolute_difference_as_percent_of_the_mean_size": 2.1, "mean_absolute_difference_in_changes_between_members_as_percent_of_their_mean_size": 3.2}, "r²SCAN-D4 against ωB97M-V": {"on_each_member's_sign": {"agree": 4, "disagree": 0}, "on_each_pair's_order": {"agree": 6, "disagree": 0}, "mean_difference": 0.06, "mean_absolute_difference_as_percent_of_the_mean_size": 2.0, "mean_absolute_difference_in_changes_between_members_as_percent_of_their_mean_size": 6.1}, "B2GP-PLYP-D3(BJ) against ωB97M-V": {"on_each_member's_sign": {"agree": 4, "disagree": 0}, "on_each_pair's_order": {"agree": 6, "disagree": 0}, "mean_difference": 0.035, "mean_absolute_difference_as_percent_of_the_mean_size": 2.6, "mean_absolute_difference_in_changes_between_members_as_percent_of_their_mean_size": 8.1}, "CCSD(T) against ωB97M-V": {"on_each_member's_sign": {"agree": 2, "disagree": 0}, "on_each_pair's_order": {"agree": 1, "disagree": 0}, "mean_difference": -0.055, "mean_absolute_difference_as_percent_of_the_mean_size": 1.5, "mean_absolute_difference_in_changes_between_members_as_percent_of_their_mean_size": 29.5}}}]}